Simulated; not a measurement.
{"formula": "Ni5Ge", "space_group": "C2/m", "property": "electric field gradients and quadrupole couplings", "method": {"name": "r²SCAN", "program": "our DFT code", "known_error": "In our tests on 74 crystals, none a known magnet or with a U, 83 quadrupole couplings lay typically 10% from the measured ones, but small ones can be far off, and in four salts with nearly degenerate d orbitals Fe's Mössbauer splittings were mostly 1.6 to 3 times too large."}, "notes": ["The gradients are for atoms at rest. Vzz is the tensor's principal value of largest size. A coupling is the size of eQVzz/h, for the isotope's tabulated quadrupole moment Q (Stone, IAEA, INDC(NDS)-0833, 2021). A site's number counts its element's sites in the structure's order.", "The gradients are those of the magnetic state, whose order, uneven filling of the orbitals or slight distortion can give a site a gradient or an asymmetry that the structure's symmetry forbids. Where it makes a site's atoms differ, the largest is given. An NQR line leaves out the hyperfine field of that order, which would split it.", "The remaining notes are on the crystal's structure and ground state.", "r²SCAN can give a metal moments that are too large, or that the real one lacks, and can choose the wrong order."], "caution": "Some of these results are doubtful; see the notes after them.", "structure": {"cell": {"a": 7.762, "b": 3.553, "c": 4.955, "beta": 107.41}, "sites": [["Ni", "2a", 0, 0, 0], ["Ni", "4i", 0.3324, 0, 0.6681], ["Ni", "4i", 0.3344, 0, 0.1627], ["Ge", "2c", 0, 0, 0.5]], "relaxed_in": "r²SCAN", "starting_structure": "a calculated one from the Alexandria database"}, "values": {"sites": {"Ni1": {"Vzz_1e21_V_per_m2": 1.51, "asymmetry": 0.25, "isotope": "61Ni", "quadrupole_coupling_size_MHz": 5.9, "highest_NQR_line_MHz": 2.98}, "Ni2": {"Vzz_1e21_V_per_m2": -1.03, "asymmetry": 0.96, "isotope": "61Ni", "quadrupole_coupling_size_MHz": 4.05, "highest_NQR_line_MHz": 2.31}, "Ni3": {"Vzz_1e21_V_per_m2": 0.71, "asymmetry": 0.32, "isotope": "61Ni", "quadrupole_coupling_size_MHz": 2.78, "highest_NQR_line_MHz": 1.42}, "Ge": {"Vzz_1e21_V_per_m2": -1.39, "asymmetry": 0.63, "Vzz_axis": "towards a neighbouring Ni", "isotope": "73Ge", "quadrupole_coupling_size_MHz": 6.59, "highest_NQR_line_MHz": 1.06}}}, "ground_state": {"method": "r²SCAN", "program": "our DFT code", "energy_above_hull_meV_per_atom": 42, "magnetic_order": "ferromagnetic"}, "notes_on_the_results": {"notes": ["By Löwdin's projections, Ge's p orbital along the axis of Vzz holds 1.11 electrons, and the two across it 1.08 each on average. These counts move charge from anions to cations, so they compare only between sites with like neighbours, and to about 0.03 electron. In our tests an imbalance of under 0.2 electron followed the gradient poorly.", "The gradient at Ni1, Ni2 and Ni3 is less sure than the known error says. In our repeats of gradients over 0.3 × 10²¹ V/m² that passed our other checks, our DFT code's and VASP's sizes differed by over a quarter at 17 of 48 sites of Ni and 12 of 44 of Ir, against 4% of all others.", "At Ni1, Ni2 and Ni3, a coarser mesh of k-points may change the gradient by up to a quarter, or by 0.04 × 10²¹ V/m² where it is small.", "Where the asymmetry is near 1, Vzz's sign and axis say little."]}, "run_times": {"this_property": ["Our DFT code, r²SCAN single point with electric field gradients, 2 runs (6 atoms, spin-polarised): 70 s (3,240 k-points) and 2.9 min (6,480 k-points) on 16 vCPUs (AMD EPYC).", "Our DFT code, r²SCAN single point (6 atoms, 1,568 k-points, spin-polarised): 42 s on 16 vCPUs (AMD EPYC).", "Together these used 76 vCPU-minutes."]}}